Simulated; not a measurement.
{"formula": "GdZnPO", "space_group": "R-3m", "property": "magnetic ground state among collinear orders", "method": {"name": "r²SCAN", "program": "dft", "known_error": "On compounds whose moments are Gd's in our tests, it told rightly whether a magnet has a net moment or is an antiferromagnet in 74 of 88, and gave a net moment to 14 of the 68 antiferromagnets. Its competing phases and elements may have used one too. Put on one zero, their energies agreed within 0.13 meV per atom in nine of ten, but about one magnetic run in fifty ended in another state."}, "notes": ["The moments are spins alone, and a site's is that within a sphere whose radius is about 0.4 of its atom's shortest bond.", "The gap in r²SCAN is typically 20 to 30% too narrow, by our tests."], "caution": "Some of these results are doubtful; see the notes after them.", "structure": {"cell": {"a": 3.91, "c": 30.517}, "sites": [["Gd", "6c", 0, 0, 0.1196], ["Zn", "6c", 0, 0, 0.3037], ["P", "6c", 0, 0, 0.387], ["O", "6c", 0, 0, 0.1946]], "relaxed_in": "r²SCAN", "starting_structure": "a calculated one from the Materials Project"}, "values": {"magnetic_order": "antiferromagnetic", "kind_of_order_is_decided_in_this_method": true, "net_moment_μB_per_formula_unit": 0.0, "site_moments_μB": {"Gd": [6.85, -6.85]}, "list_of_orders": [{"order": "spins opposed in 2/3 of the Gd–Gd pairs at 3.65 Å and none at 7.30 Å", "energy_meV_per_magnetic_atom": -4.7}, {"order": "the ground state's order (spins opposed in 2/3 of the Gd–Gd pairs at 3.65 Å and all at 7.30 Å)", "energy_meV_per_magnetic_atom": -4.7}, {"order": "spins opposed in 1/3 of the Gd–Gd pairs at 3.65 Å and none at 7.30 Å", "energy_meV_per_magnetic_atom": -3.9}, {"order": "spins opposed in 1/3 of the Gd–Gd pairs at 3.65 Å and all at 7.30 Å", "energy_meV_per_magnetic_atom": -3.8}, {"order": "spins opposed in all of the Gd–Gd pairs at 3.65 Å and all at 7.30 Å", "energy_meV_per_magnetic_atom": -3.2}, {"order": "parallel spins", "energy_meV_per_magnetic_atom": 0}]}, "measured": ["Measurements find no magnetic order, down to 0.05 K, from heat capacity and magnetisation, on single crystals (Zhao et al., Advanced Science, 2025)."], "ground_state": {"method": "r²SCAN", "program": "dft", "energy_above_hull_meV_per_atom": 0}, "notes_on_the_results": {"notes": ["By their coarse meshes of k-points, the list's energies can be several meV off.", "Learned potentials relaxed some other structures of this formula and put them higher, and DFT didn't calculate them, so one may still be lower.", "Spins are opposed in 2/3 of the Gd–Gd pairs at 3.65 Å and in 2/3 at 3.91 Å.", "This is the lowest state found from eight collinear starts. The list's distances and energies, per Gd, are from rougher runs with fewer k-points, on the structure relaxed from parallel spins. With the full k-points, and relaxed only where that promised a gain, this state lies 4.7 meV per Gd below parallel spins. Relaxing this order promised next to no gain, so its structure is the one to which the parallel start relaxed. The list leaves out further states, from −2.8 up."]}}